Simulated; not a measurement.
{"formula": "Y4Al2P", "space_group": "C2/m", "property": "plasma frequency and Fermi velocity", "method": {"name": "r²SCAN", "program": "The DFT code and BoltzTraP2 26.3.1", "known_error": "In our tests on 28 metals, its plasma frequencies missed the measured ones by 13% in the median and were mostly too high, most of all in the magnets Fe and FeSn, at 1.7 and 2.6 times the measured."}, "notes": ["BoltzTraP2 interpolated the bands from 850 irreducible k-points. The sums over the Fermi surface are at 300 K, without spin–orbit coupling. The plasma frequency is Drude's, unscreened. All electrons are taken to have one mean free path λ, which isn't calculated. Correlations that make electrons heavier are left out.", "These are the figures of the magnetic order that is given, and can change much with that order."], "caution": "The crystal's structure or ground state is in some doubt; see the notes after the results.", "values": {"plasma_frequency_eV": 2.62, "rms_fermi_velocity_1e5_m_per_s": 3.2, "resistivity_times_mean_free_path_1e-16_ohm_m2": 26.0, "lowest_plasma_frequency_eV": 1.94, "highest_plasma_frequency_eV": 3.3, "resistivity_times_mean_free_path_along_best_axis_1e-16_ohm_m2": 17.0, "resistivity_times_mean_free_path_along_worst_axis_1e-16_ohm_m2": 40.5, "spin_polarisation_of_current_percent": 28}, "structure": {"cell": {"a": 12.103, "b": 4.152, "c": 8.711, "beta": 123.58}, "sites": [["Y", "4i", 0.0884, 0, 0.3667], ["Y", "4i", 0.3261, 0, 0.9178], ["Al", "4i", 0.3786, 0, 0.3431], ["P", "2a", 0, 0, 0]], "relaxed_in": "r²SCAN", "starting_structure": "a calculated one from the Alexandria database"}, "ground_state": {"method": "r²SCAN", "program": "dft", "energy_above_hull_meV_per_atom": 66, "magnetic_order": "ferromagnetic", "kind_of_order_is_decided_in_this_method": false}, "notes_on_the_results": {"notes": ["The plasma frequency is 3.30 eV along b, 2.42 at 4° from the normal to the ab plane and 1.94 at 4° from a, with a root mean square of 2.62.", "The resistivity times λ is 17.0 × 10⁻¹⁶ Ω m² along b, 31.1 at 7° from the normal to the ab plane and 40.5 at 7° from a, with a harmonic mean of 26.0.", "The mean plasma frequency is 2.09 eV for the majority spin and 1.57 eV for the minority spin, which add in squares. In these sums the two spins have 0.34 and 0.32 states per eV and atom, with root-mean-square velocities of 3.56 and 2.76 × 10⁵ m/s. With one relaxation time, the current's spin polarisation is 28%, in favour of the majority spin.", "The remaining notes are on the crystal's structure and ground state.", "The magnetic order is undecided, since a rougher run with opposed spins, which are slight within the atomic spheres, ended near or below parallel spins and wasn't followed up. DFT often gives a metal weak moments that the real one lacks, so this one's may not be real."]}, "run_times": {"this_property": ["r²SCAN single point with band energies, 5 runs (7 atoms, 480 k-points, spin-polarised): from 17 s (bands at 128 k-points) to 37 s (bands at 320 k-points) on 16 vCPUs, summing to 2.1 min.", "BoltzTraP2, band interpolation and Boltzmann transport, 3 runs (7 atoms, 11 bands): from 4 s (128 irreducible k-points) to 7 s (850 irreducible k-points) on 4 vCPUs (AMD EPYC), summing to 15 s.", "Together these used 35 vCPU-minutes."]}}